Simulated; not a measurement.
{"title": "Ligand exchange on a hydrogen-ended face, on Si(100)-(2×1), with one H on each dimer atom: SiMe₃(OEt) binds at Si–H and loses OEt as EtOH", "sort": "ligand exchange on a hydrogen-ended face", "process": "Steps of this sort occur in an inhibitor's adsorption for area-selective deposition. These molecules and this surface are one of many combinations that were calculated for comparison, and need not be a working process.", "equation": "Si–H* + SiMe₃(OEt) → Si–SiMe₃* + EtOH", "notation": "A star marks what is bound to the surface. Me is methyl and OEt is ethoxo.", "surface": "Si(100)-(2×1), with one H on each dimer atom", "molecules": ["SiMe₃(OEt), ethoxytrimethylsilane", "EtOH, ethanol"], "series": [{"series": "on several surfaces: SiMe₃(OEt) binds at X–H and loses OEt as EtOH", "what_changes": "the surface", "here": "Si(100)-(2×1), with one H on each dimer atom"}, {"series": "on Si(100)-(2×1), with one H on each dimer atom: SiMe₃L binds at Si–H and loses L as HL", "what_changes": "the ligand L", "here": "OEt"}, {"series": "on Si(100)-(2×1), with one H on each dimer atom: a precursor of Si binds at Si–H and loses OEt as EtOH", "what_changes": "the rest of the precursor", "here": "SiMe₃(OEt)"}], "method": {"slab": "The slab was cut from the bulk crystal, with 7 atomic layers and an H-capped back. The lowest 2 layers and their H are held. The cell has r²SCAN+rVV10's own lattice constants. This is the flat monohydride, whereas a wafer that was last cleaned in HF is rougher and richer in H. For this record DFT relaxed all but the 32 held atoms of the slab's 80 (Si₅₆H₂₄), in a periodic cell of 10.87 by 10.87 Å at 90° (1.18 nm²) that is 27.5 Å high.", "dft": "Plane-wave PAW DFT in our DFT code, with a cutoff of 540 eV (around which the plane waves fade out), a 2×2 mesh of k-points shifted from Γ by 0.5 and 0.5 of a step, Gaussian smearing of 0.01 eV and a dipole correction. Each gas is one molecule in a box, at the same cutoff. Structures were converged on r²SCAN+rVV10's own forces, to 0.03 eV/Å unless a doubt says otherwise, by our optimiser, in which a learned potential only chooses the next point. Each energy is then a single point with a search for lower electronic states, magnetic ones included. The values in HSE06-D3(BJ), rev-vdW-DF2, RPBE and ωB97M-V are such single points on r²SCAN+rVV10's structures, and not those methods' own minima or saddles. RPBE has no dispersion term, so can put a state that dispersion binds, as it does a large adsorbed molecule, far too high.", "search": "Paths were searched with the potential PET-MAD (PET-MAD-S 1.6, learned from r²SCAN without spin), with D3(BJ) added. From 1 choice of reacting atoms it relaxed 224 poses with the bonds half made, tried to climb from 38 of them to saddles, and drove the bonds from 20 other starts, and found 17 paths, repeats included. A second learned potential made 179 further searches for saddles and relaxed 200 poses of the adsorbed gas. 6 of the lowest paths were then tried in DFT. The record gives one that runs downhill from the gas if there is one, and otherwise the lowest, preferring those without side reactions. Each saddle has a negative curvature in DFT, and was followed down on both sides. A lower path, or another reaction altogether, may exist. Any barrier between the gas and the path's start wasn't searched for in DFT.", "clusters": "A value “on a cluster” is the slab's in ωB97M-V, plus the named method's less ωB97M-V's on C5H24OSi5, which is cut from each structure around the reacting atoms, with H on its 8 cut bonds. A gas is its own cluster. Those runs are our DFT code's, all-electron and scalar-relativistic, with the functionals in x2c-TZVPPall with added diffuse functions, and with no counterpoise correction. CCSD(T) is on restricted Hartree–Fock orbitals, with a frozen core and frozen natural orbitals, in x2c-TZVPPall, and MP2 adds the step to x2c-QZVPPall with diffuse functions, without extrapolating. Whatever the cluster leaves out, such as most of a molecule's binding by dispersion, stays the hybrid's. As a test of the cut, the change from r²SCAN+rVV10 to ωB97M-V in the barrier differs by 0.03 eV between cluster and slab, or 2% of that value.", "zero_point_terms": "They are harmonic, from the vibrations of 11 atoms at and around the reacting bonds, with all the others held. Each is for r²SCAN+rVV10's own states, and needn't suit a method whose value is between others. None is given for a value whose free molecule isn't wholly among those atoms.", "warnings": "The optimiser's points go through the program's interface for dynamics, which can warn of a trajectory's energy whenever the search jumps to an unrelated structure. A real change of electronic state at a given structure shows against its single point, and is then listed as a doubt."}, "known_errors": ["This sort of step hasn't been checked against measurements. Where 17 of our saddles' energies from the gas were set against experiments, mostly for small molecules on silicon and metals, r²SCAN+rVV10 was off by 0.38 eV on average (70% of their mean size), and too low in 16. On the same structures the error was 0.30 eV (55%) in rev-vdW-DF2, 0.28 eV (51%) in RPBE.", "In 97 random steps of this kind, searched with one potential, a second search with twice the tries found a path more than 0.1 eV lower, or one with no barrier, in 16, where barriers averaged 0.9 eV. Three slower ones hadn't ended, and neither search can find a mechanism that wasn't among its routes.", "On our structures, mostly of non-metals, VASP's single points repeated 133 of r²SCAN+rVV10's barriers to 0.008 eV on average (1% of their mean size), and 159 reaction energies to 0.012 eV (1%). A finer k-mesh moved such values by under 0.01 eV on average (under 1%), and by 0.17 eV at most.", "Energies are electronic ones, extrapolated to no smearing, with no zero-point, thermal or entropy terms and no spin–orbit coupling. They hold for this slab and coverage, and the slab's size wasn't varied for this case."], "reacting_bonds": {"site_and_mechanism": "at a SiH bonded to three Si, with that group's own hydrogen", "bonds_to_form": ["H79–O96", "Si81–Si55"], "bonds_to_break": ["Si55–H79", "Si81–O96"]}, "outcome": "One saddle was found on the path.", "values": [{"quantity": "barrier", "definition": "The energy of the saddle less that of the path's start.", "eV": {"r²SCAN+rVV10": 1.98, "CCSD(T) on a cluster": 2.11, "HSE06-D3(BJ)": 1.86, "rev-vdW-DF2": 1.89, "RPBE": 2.28, "ωB97M-V": 2.07}, "agreement": "The slab's 4 methods with dispersion span 0.21 eV, or 11% of r²SCAN+rVV10's value.", "zero_point_term_to_add_eV": {"r²SCAN+rVV10": 0.04}}, {"quantity": "saddle's energy from the gas", "definition": "The energy of the saddle less that of the reactants apart. It's negative where the saddle lies below the gas's level.", "eV": {"r²SCAN+rVV10": 1.6, "CCSD(T) on a cluster": 1.64, "HSE06-D3(BJ)": 1.34, "rev-vdW-DF2": 1.49, "RPBE": 2.58, "ωB97M-V": 1.59}, "agreement": "The slab's 4 methods with dispersion agree on the sign, and span 0.26 eV, or 16% of r²SCAN+rVV10's value. RPBE, without dispersion, has the same sign as r²SCAN+rVV10."}, {"quantity": "reverse barrier", "definition": "The energy of the saddle less that of the path's end.", "eV": {"r²SCAN+rVV10": 1.26, "CCSD(T) on a cluster": 1.39, "HSE06-D3(BJ)": 1.28, "rev-vdW-DF2": 1.21, "RPBE": 1.32, "ωB97M-V": 1.31}, "agreement": "The slab's 4 methods with dispersion span 0.10 eV, or 8% of r²SCAN+rVV10's value.", "zero_point_term_to_add_eV": {"r²SCAN+rVV10": -0.03}}, {"quantity": "largest rise", "definition": "Each method's own largest rise from one state to a later one, between the reactants and the products, among the states that it calculated. In r²SCAN+rVV10 it's from the path's start to the saddle.", "eV": {"r²SCAN+rVV10": 1.98, "CCSD(T) on a cluster": 2.11, "HSE06-D3(BJ)": 1.86, "rev-vdW-DF2": 1.89, "RPBE": 2.58, "ωB97M-V": 2.07}, "agreement": "The slab's 4 methods with dispersion span 0.21 eV, or 11% of r²SCAN+rVV10's value.", "zero_point_term_to_add_eV": {"r²SCAN+rVV10": 0.04}}, {"quantity": "adsorption energy", "definition": "The energy of the path's start less that of the reactants apart. It's negative where the gas binds, before it reacts. Only places near the reacting sites were searched.", "eV": {"r²SCAN+rVV10": -0.38, "CCSD(T) on a cluster": -0.47, "HSE06-D3(BJ)": -0.51, "rev-vdW-DF2": -0.4, "RPBE": 0.3, "ωB97M-V": -0.48}, "agreement": "The slab's 4 methods with dispersion agree on the sign, and span 0.13 eV, or 34% of r²SCAN+rVV10's value. RPBE, without dispersion, has the opposite sign to r²SCAN+rVV10."}, {"quantity": "reaction energy", "definition": "The energy of the products apart less that of the reactants apart. It's negative where the step releases energy. The surface after was relaxed from this path's end, and may not be in its lowest form.", "eV": {"r²SCAN+rVV10": 0.7, "CCSD(T) on a cluster": 0.64, "HSE06-D3(BJ)": 0.39, "rev-vdW-DF2": 0.59, "RPBE": 0.91, "ωB97M-V": 0.68}, "agreement": "The slab's 4 methods with dispersion agree on the sign, and span 0.31 eV, or 44% of r²SCAN+rVV10's value. RPBE, without dispersion, has the same sign as r²SCAN+rVV10."}, {"quantity": "reaction energy before anything leaves", "definition": "The energy of the path's end less that of the reactants apart.", "eV": {"r²SCAN+rVV10": 0.34, "CCSD(T) on a cluster": 0.25, "HSE06-D3(BJ)": 0.06, "rev-vdW-DF2": 0.28, "RPBE": 1.26, "ωB97M-V": 0.28}, "agreement": "The slab's 4 methods with dispersion agree on the sign, and span 0.28 eV, or 82% of r²SCAN+rVV10's value. RPBE, without dispersion, has the same sign as r²SCAN+rVV10."}, {"quantity": "desorption energy of what leaves", "definition": "The energy of the products apart less that of the path's end. It includes the surface's relaxation afterwards, and no barrier to it was searched for.", "eV": {"r²SCAN+rVV10": 0.36, "CCSD(T) on a cluster": 0.39, "HSE06-D3(BJ)": 0.33, "rev-vdW-DF2": 0.31, "RPBE": -0.35, "ωB97M-V": 0.4}, "agreement": "The slab's 4 methods with dispersion agree on the sign, and span 0.09 eV, or 25% of r²SCAN+rVV10's value. RPBE, without dispersion, has the opposite sign to r²SCAN+rVV10."}], "notes": ["A separate search over sites and conformers found no product of this equation alone that lies more than 0.05 eV below this path's.", "No rate is given, since the barrier or the vibrations that were calculated don't support one.", "HSE06-D3(BJ)'s values are less sure, since the program warned of the saddle (dispersion reference change)."], "states": {"about": "All of these are r²SCAN+rVV10's, unless a key names another method. An atom's number is its place in the cell, and a bonded neighbour is any atom within about 1.3 times the sum of the covalent radii, which at a saddle can be a mere contact. Energies count from the surface before the step, with any arriving gas far away. An imaginary wavenumber is from DFT's curvature along a direction that the optimiser's model gave, so its size is a lower limit. Stiff vibrations are the harmonic ones above 1300 cm⁻¹, of the atoms around the reacting bonds alone. Bader's charges are left out where their basins were doubtful, and on a slab with covalent bonds between like atoms, where their signs can mislead. Löwdin's are on another scale, and are too positive by the electrons that their orbitals miss, as their mean shows. A slab's gap and edges are those of the whole thin slab at its k-points, surface states and underside included, so they aren't the material's own. Those points omit Γ, so they can overstate even the slab's gap, and serve only to compare states. Where a molecule has no bound empty level, its LUMO is a state of its box. The dipole is the whole cell's, and is positive where its positive end is on top.", "in_order": [{"state": "the surface before the step", "is": "a minimum", "lengths_Å": {"Si55–H79": 1.49}, "stiff_vibrations_per_cm": [2159], "bonded_neighbours_Å": {"Si55": "H79 1.49, Si42 2.36, Si47 2.36, Si54 2.41", "H79": "Si55 1.49"}, "loewdin_charges_e": {"Si55": 0.15, "H79": -0.04, "mean of all atoms": 0.04}, "gap_eV": {"r²SCAN+rVV10": 1.69, "HSE06-D3(BJ)": 2.12}, "band_edges_from_the_vacuum_eV": {"r²SCAN+rVV10": {"highest_filled": -5.24, "lowest_empty": -3.56}, "HSE06-D3(BJ)": {"highest_filled": -5.49, "lowest_empty": -3.37}}, "dipole_e_Å": 0.04}, {"state": "the arriving gas", "is": "a molecule of SiC₅H₁₄O", "lengths_Å": {"Si81–O96": 1.65}, "bonded_neighbours_Å": {"Si81": "O96 1.65, C90 1.86, C82 1.87, C86 1.87", "O96": "C95 1.42, Si81 1.65"}, "loewdin_charges_e": {"Si81": 1.43, "O96": -0.6, "mean of all atoms": 0.04}, "homo_lumo_gap_eV": {"r²SCAN+rVV10": 6.22, "HSE06-D3(BJ)": 6.65}}, {"state": "the path's start", "is": "a minimum", "energy_eV": -0.38, "lengths_Å": {"H79–O96": 2.44, "Si81–Si55": 4.42, "Si55–H79": 1.49, "Si81–O96": 1.65}, "stiff_vibrations_per_cm": [2193], "bonded_neighbours_Å": {"Si55": "H79 1.49, Si47 2.35, Si42 2.36, Si54 2.41", "H79": "Si55 1.49", "Si81": "O96 1.65, C86 1.86, C82 1.87, C90 1.87", "O96": "C95 1.42, Si81 1.65"}, "loewdin_charges_e": {"Si55": 0.14, "H79": -0.04, "Si81": 1.42, "O96": -0.6, "mean of all atoms": 0.04}, "gap_eV": {"r²SCAN+rVV10": 1.68, "HSE06-D3(BJ)": 2.12}, "dipole_e_Å": 0.11}, {"state": "the saddle", "is": "a saddle", "energy_eV": 1.6, "lengths_Å": {"H79–O96": 0.99, "Si81–Si55": 2.83, "Si55–H79": 2.29, "Si81–O96": 1.93}, "angles_deg": {"Si55–H79–O96": 126, "Si81–O96–H79": 105, "H79–Si55–Si81": 54, "O96–Si81–Si55": 75}, "imaginary_wavenumber_per_cm": 110, "stiff_vibrations_per_cm": [3313], "bonded_neighbours_Å": {"Si55": "Si42 2.37, Si47 2.40, Si54 2.42, Si81 2.83", "H79": "O96 0.99", "Si81": "C90 1.87, C86 1.89, C82 1.90, O96 1.93, Si55 2.83", "O96": "H79 0.99, C95 1.48, Si81 1.93"}, "loewdin_charges_e": {"Si55": -0.21, "H79": 0.39, "Si81": 1.19, "O96": -0.45, "mean of all atoms": 0.04}, "gap_eV": {"r²SCAN+rVV10": 1.68, "HSE06-D3(BJ)": 2.11}, "dipole_e_Å": 0.53}, {"state": "the path's end", "is": "a minimum", "energy_eV": 0.34, "lengths_Å": {"H79–O96": 0.96, "Si81–Si55": 2.37, "Si55–H79": 4.42, "Si81–O96": 3.51}, "stiff_vibrations_per_cm": [1358, 3740], "bonded_neighbours_Å": {"Si55": "Si81 2.37, Si42 2.37, Si47 2.37, Si54 2.41", "H79": "O96 0.96", "Si81": "C90 1.87, C82 1.87, C86 1.88, Si55 2.37", "O96": "H79 0.96, C95 1.43"}, "loewdin_charges_e": {"Si55": -0.03, "H79": 0.38, "Si81": 0.98, "O96": -0.53, "mean of all atoms": 0.04}, "gap_eV": {"r²SCAN+rVV10": 1.69, "HSE06-D3(BJ)": 2.12}, "dipole_e_Å": 0.32}, {"state": "the surface after the step", "is": "a minimum", "lengths_Å": {"Si81–Si55": 2.37}, "bonded_neighbours_Å": {"Si55": "Si81 2.37, Si42 2.37, Si47 2.37, Si54 2.41", "Si81": "C90 1.87, C82 1.87, C86 1.88, Si55 2.37"}, "loewdin_charges_e": {"Si55": -0.04, "Si81": 0.98, "mean of all atoms": 0.04}, "gap_eV": {"r²SCAN+rVV10": 1.69, "HSE06-D3(BJ)": 2.12}, "band_edges_from_the_vacuum_eV": {"r²SCAN+rVV10": {"highest_filled": -4.93, "lowest_empty": -3.24}, "HSE06-D3(BJ)": {"highest_filled": -5.19, "lowest_empty": -3.07}}, "dipole_e_Å": 0.25}, {"state": "the leaving gas", "is": "a molecule of C₂H₆O", "lengths_Å": {"H79–O96": 0.96}, "stiff_vibrations_per_cm": [1328, 3829], "bonded_neighbours_Å": {"H79": "O96 0.96", "O96": "H79 0.96, C95 1.43"}, "loewdin_charges_e": {"H79": 0.42, "O96": -0.56, "mean of all atoms": 0.04}, "homo_lumo_gap_eV": {"r²SCAN+rVV10": 6.34, "HSE06-D3(BJ)": 6.96}}]}, "structures": {"about": "Positions in Å of the reacting groups and the atoms that hold them, with the vacuum along +z. The slab is periodic in its plane, so two bonded atoms may be printed a cell apart. The minima and saddles are r²SCAN+rVV10's.", "the path's start": "Si42 6.87 9.44 13.73; Si47 9.59 12.15 13.71; Si54 10.37 8.66 14.94; Si55 8.67 10.37 14.94; H79 8.32 10.76 16.33; Si81 6.74 10.63 18.90; C82 6.06 11.01 20.60; H83 5.22 10.37 20.85; H84 6.83 10.88 21.37; H85 5.71 12.05 20.66; C86 7.47 8.93 18.84; H87 8.31 8.84 19.54; H88 7.85 8.70 17.84; H89 6.74 8.16 19.10; C90 5.36 10.83 17.65; H91 4.89 11.81 17.72; H92 5.73 10.71 16.62; H93 4.59 10.08 17.81; C94 8.89 13.86 18.89; C95 7.82 13.03 18.22; O96 7.99 11.66 18.57; H97 8.80 13.80 19.98; H98 9.88 13.49 18.61; H99 8.81 14.91 18.59; H100 6.82 13.39 18.52; H101 7.88 13.13 17.13", "the saddle": "Si42 6.92 9.46 13.76; Si47 9.55 12.09 13.75; Si54 10.35 8.69 14.95; Si55 8.62 10.38 15.13; H79 8.77 12.26 16.43; Si81 7.58 10.67 17.75; C82 7.60 11.17 19.58; H83 6.98 10.45 20.14; H84 8.60 11.11 20.00; H85 7.20 12.16 19.80; C86 8.16 8.89 17.96; H87 9.23 8.86 18.19; H88 8.01 8.27 17.07; H89 7.62 8.44 18.80; C90 5.80 10.87 17.22; H91 5.43 11.87 17.46; H92 5.61 10.68 16.17; H93 5.20 10.16 17.80; C94 9.01 14.35 18.66; C95 8.04 13.70 17.71; O96 8.48 12.33 17.37; H97 9.10 13.79 19.58; H98 10.00 14.44 18.20; H99 8.66 15.36 18.89; H100 7.04 13.60 18.14; H101 7.95 14.24 16.77", "the path's end": "Si42 6.90 9.45 13.73; Si47 9.57 12.13 13.80; Si54 10.39 8.65 14.91; Si55 8.67 10.32 15.05; H79 8.48 14.58 16.22; Si81 8.21 10.40 17.37; C82 9.64 11.25 18.23; H83 9.46 11.29 19.31; H84 10.56 10.68 18.08; H85 9.78 12.26 17.86; C86 8.14 8.63 18.02; H87 9.09 8.11 17.88; H88 7.36 8.04 17.55; H89 7.94 8.67 19.09; C90 6.55 11.21 17.68; H91 6.53 12.22 17.29; H92 5.75 10.64 17.21; H93 6.34 11.25 18.76; C94 9.34 15.18 18.63; C95 8.10 14.47 18.12; O96 8.31 13.87 16.85; H97 10.18 14.49 18.71; H98 9.63 15.99 17.96; H99 9.15 15.62 19.62; H100 7.82 13.65 18.79; H101 7.25 15.16 18.08"}, "run_times": ["search for the step's paths with the learned potential PET-MAD and D3(BJ) (101 atoms): 2,341 s on 16 vCPUs (Intel Xeon).", "first guesses at the step's saddles with the learned potential PET-MAD and D3(BJ) (101 atoms): 249 s on 16 vCPUs (Intel Xeon).", "searches for saddles and their ends with a learned potential, and not DFT, 3 runs (101 atoms): 36 to 261 s each on one shared H100.", "turning groups about their bonds, with no energies: 3 s on 4 vCPUs (AMD EPYC).", "relaxations with a learned potential, and not DFT, 2 runs (92 to 101 atoms): 25 to 28 s each on one shared H100.", "checks of the proposed structures with the learned potential PET-MAD and D3(BJ), 2 runs (101 atoms): 40 to 216 s each on 8 vCPUs (AMD EPYC).", "r²SCAN+rVV10 relaxation in our DFT code, with the learned potential PET-MAD choosing the steps, 10 runs (80 to 101 atoms): 29 to 84 s each on 16 vCPUs (AMD EPYC, Intel Xeon).", "r²SCAN+rVV10 single point in our DFT code, with a search for lower electronic states, 13 runs (80 to 101 atoms): 55 to 263 s each on 16 vCPUs (AMD EPYC, Intel Xeon).", "r²SCAN+rVV10 relaxation of a molecule in our DFT code, with the learned potential PET-MAD choosing the steps, 3 runs (9 to 21 atoms): 18 to 63 s each on 8 vCPUs (AMD EPYC, Intel Xeon).", "r²SCAN+rVV10 single point of a molecule in our DFT code, with a search for lower electronic states, 3 runs (9 to 21 atoms): 29 to 67 s each on 8 vCPUs (AMD EPYC, Intel Xeon).", "r²SCAN+rVV10 search for saddles and their ends in our DFT code, with the learned potential PET-MAD choosing the steps (101 atoms): 1,363 s on 16 vCPUs (Intel Xeon).", "search for the lowest product with the learned potential PET-MAD and D3(BJ) (101 atoms): 656 s on 16 vCPUs (AMD EPYC).", "rev-vdW-DF2 single point of a molecule in our DFT code, with a search for lower electronic states, 2 runs (9 to 21 atoms): 29 to 33 s each on 8 vCPUs (AMD EPYC, Intel Xeon).", "RPBE single point of a molecule in our DFT code, with a search for lower electronic states, 2 runs (9 to 21 atoms): 19 s each on 8 vCPUs (AMD EPYC, Intel Xeon).", "HSE06-D3(BJ) single point of a molecule in our DFT code, with a search for lower electronic states (21 atoms): 14 s on one H200.", "ωB97M-V single point of a molecule in our DFT code, with a search for lower electronic states (21 atoms): 15 s on one H200.", "HSE06-D3(BJ) single point of a molecule in our DFT code, with a search for lower electronic states (9 atoms): 39 s on 8 vCPUs (Intel Xeon).", "ωB97M-V single point of a molecule in our DFT code, with a search for lower electronic states (9 atoms): 79 s on 8 vCPUs (AMD EPYC).", "rev-vdW-DF2 single point in our DFT code, with a search for lower electronic states (80 atoms): 41 s on 16 vCPUs (AMD EPYC).", "RPBE single point in our DFT code, with a search for lower electronic states (80 atoms): 24 s on 16 vCPUs (AMD EPYC).", "HSE06-D3(BJ) single point in our DFT code, with a search for lower electronic states (80 atoms): 13 s on one H200.", "ωB97M-V single point in our DFT code, with a search for lower electronic states (80 atoms): 36 s on one H200.", "rev-vdW-DF2 single points on 4 structures in our DFT code, with a search for lower electronic states (101 atoms): 256 s on 16 vCPUs (AMD EPYC).", "RPBE single points on 4 structures in our DFT code, with a search for lower electronic states (101 atoms): 225 s on 16 vCPUs (AMD EPYC).", "HSE06-D3(BJ) single points on 4 structures in our DFT code, with a search for lower electronic states (101 atoms): 70 s on one H200.", "ωB97M-V single points on 4 structures in our DFT code, with a search for lower electronic states (101 atoms): 156 s on one H200.", "r²SCAN+rVV10 force constants by finite differences in our DFT code, 5 runs (80 to 101 atoms): 232 to 762 s each on 16 vCPUs (AMD EPYC).", "r²SCAN+rVV10 force constants by finite differences in our DFT code, 2 runs (9 to 21 atoms): 113 to 315 s each on 8 vCPUs (AMD EPYC, Intel Xeon).", "single points of a molecule or a capped cluster in HSE06-D3(BJ), ωB97M-V, r²SCAN+rVV10, in a triple-zeta basis, in our DFT code, 7 runs (9 to 35 atoms): 4 to 70 s each on 8 vCPUs (AMD EPYC, Intel Xeon).", "CCSD(T) of a molecule or a capped cluster in a triple-zeta basis, with MP2 in a quadruple-zeta one, in our DFT code, 2 runs (9 to 14 atoms): 20 to 60 s each on 8 vCPUs (AMD EPYC, Intel Xeon).", "CCSD(T) of a molecule or a capped cluster in a triple-zeta basis, with MP2 in a quadruple-zeta one, in our DFT code, 2 runs (21 to 26 atoms): 90 to 209 s each on 16 vCPUs (AMD EPYC).", "CCSD(T) of a molecule or a capped cluster in a triple-zeta basis, with MP2 in a quadruple-zeta one, in our DFT code, 3 runs (35 atoms): 298 to 348 s each on 32 vCPUs (AMD EPYC)."]}